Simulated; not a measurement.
{"formula": "AuBi3", "space_group": "P2_1/m", "property": "Bader charges", "method": {"name": "r²SCAN+rVV10, with Bader's analysis of the density", "program": "our DFT code", "known_error": "In our tests on over 100 crystals, our DFT code's and VASP's mean charges of an element differed by 0.01 e in the median, and by about 0.3 e at most, in perchlorates, where our DFT code's match a calculation with all the electrons."}, "notes": ["Sites are numbered by element in the order of the structure's list, and are given only where an element's atoms differ by 0.05 e or more.", "A Bader charge is not an oxidation state: in a salt it's usually smaller, and in an alloy it also counts how the atoms share the space.", "Our own script averages the atoms' charges, and gives any maximum of the density on a bond between two like atoms of a non-metal or metalloid to those atoms.", "Electrons between the atoms, as in an electride, count as an atom's unless the density has a maximum there.", "The values leave out spin–orbit coupling."], "caution": "The crystal's structure or ground state is in some doubt; see the notes after the results.", "structure": {"cell": {"a": 6.677, "b": 4.031, "c": 8.711, "beta": 103.38}, "sites": [["Au", "2e", 0.2343, 0.25, 0.1826], ["Bi", "2e", 0.4165, 0.25, 0.7039], ["Bi", "2e", 0.7968, 0.25, 0.06], ["Bi", "2e", 0.8337, 0.25, 0.5876]], "relaxed_in": "r²SCAN+rVV10", "starting_structure": "a calculated one from the Alexandria database"}, "values": {"mean_charges_e": {"Au": -0.7, "Bi": 0.23}, "charges_of_unlike_sites_e": {"Bi1": 0.13, "Bi2": 0.43, "Bi3": 0.15}, "mean_basin_volumes_Å3": {"Au": 24.7, "Bi": 29.8}}, "ground_state": {"method": "r²SCAN+rVV10", "program": "our DFT code", "energy_above_hull_meV_per_atom": 71, "magnetic_order": "none"}, "notes_on_the_results": {"notes": ["The remaining notes are on the crystal's structure and ground state.", "Learned potentials relaxed some other structures of this formula and put them higher, and DFT didn't calculate them, so one may still be lower."]}, "run_times": {"this_property": ["Our DFT code, r²SCAN+rVV10 single point with Bader charges (8 atoms, 400 k-points): 16 s on 16 vCPUs (AMD EPYC)."]}}